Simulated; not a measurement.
{"formula": "YIrPtSi2", "space_group": "P4/nmm", "property": "orbital make-up of the electronic states", "method": {"name": "r²SCAN, with Löwdin's projections of the states", "program": "our DFT code", "known_error": "In our tests on 61 crystals, our DFT code and VASP agreed within 0.05 eV on a centre and 1 point on a share nine times in ten, but another choice of orbitals often changes a share by 10 to 60% of itself, and typically moves a centre by 0.1 eV, or by 0.3 for an early metal's d and 0.7 for a metal's p."}, "notes": ["Our DFT code projects the states on free atoms' orbitals, made orthogonal by Löwdin's method, and our own script averages over energy, so counts and shares are approximate.", "A shell's centre is the mean energy of the middle 80% of its filled states, over all its element's atoms, and its marks are the means around their 10% and 90% points. Its count includes its share of the bonds, so a formally empty shell has one too.", "Energies are from the Fermi level, and states are counted down to −12 eV, or −17 for Y 4d and Si 3p. A shell may have gaps between its marks, so its centre is a mean and needn't be a level. Weight in a distant band can pull a mark far out, and the centre too.", "Densities of states are of both spins, and are converged to about 5%, except beside narrow peaks and in dips. Those at the Fermi level are averaged over about 0.1 eV, so beside a steep edge they take in its tail.", "The rest of the states lies in shells that aren't named, such as most elements' outer s, or in no orbital, as between the atoms. Most metals' empty p shells aren't projected on, so their neighbours' counts and shares take in part of that weight.", "The d shell of Y is wide enough to take in part of the neighbours' states, so its weight in the filled states and at the Fermi level can be too high.", "These states are calculated without spin–orbit coupling, which would split Ir 5d and Pt 5d."], "values": {"filled_shells": {"Y 4d": {"electrons_per_atom": 2.1, "centre_eV": -3.08, "lower_mark_eV": -8.3, "upper_mark_eV": -0.5}, "Ir 5d": {"electrons_per_atom": 8.1, "centre_eV": -3.66, "lower_mark_eV": -6.3, "upper_mark_eV": -1.6}, "Pt 5d": {"electrons_per_atom": 8.9, "centre_eV": -4.91, "lower_mark_eV": -7.0, "upper_mark_eV": -2.7}, "Si 3p": {"electrons_per_atom": 2.9, "centre_eV": -4.51, "lower_mark_eV": -7.7, "upper_mark_eV": -1.0}}, "states_at_the_fermi_level_per_eV_per_atom": 0.28, "mean_states_per_eV_per_atom_in_ranges_from_the_fermi_level": {"−1.5 to 0 eV": 0.4, "−0.3 to 0 eV": 0.27, "0 to 0.3 eV": 0.31, "0 to 1.5 eV": 0.36}, "shares_at_the_fermi_level_percent": {"Y 4d": 35, "Si 3p": 28, "Ir 5d": 15, "Pt 5d": 9, "the rest": 13}, "states_at_the_fermi_level_per_eV_per_atom_of_its_element": {"Y 4d": 0.49, "Ir 5d": 0.21, "Pt 5d": 0.13, "Si 3p": 0.19}}, "structure": {"origin_choice": 2, "cell": {"a": 4.112, "c": 9.918}, "sites": [["Y", "2c", 0.25, 0.25, 0.2517], ["Ir", "2a", 0.75, 0.25, 0], ["Pt", "2c", 0.25, 0.25, 0.6294], ["Si", "2b", 0.75, 0.25, 0.5], ["Si", "2c", 0.25, 0.25, 0.8722]], "relaxed_in": "r²SCAN", "starting_structure": "a calculated one from the Open Quantum Materials Database"}, "ground_state": {"method": "r²SCAN", "program": "our DFT code", "energy_above_hull_meV_per_atom": 0, "magnetic_order": "none"}, "notes_on_the_results": {"notes": ["Within 1.5 eV of the Fermi level the density of states, per eV and atom and averaged over about 0.1 eV, is highest (0.56) at +1.25 eV. Within 1.5 eV of the Fermi level it is lowest (0.26) at −0.20 eV."]}, "run_times": {"this_property": ["Our DFT code, r²SCAN single point with density of states (10 atoms, 324 k-points, 1,792-point k-mesh for the density of states): 13 s on 16 vCPUs (AMD EPYC)."]}}